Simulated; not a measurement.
{"subject": "Diffusion of one Al adatom on monolayer WSe₂", "series": ["Adatoms on monolayer WSe₂, in which the adatom changes", "Al adatoms on free-standing monolayers, in which the monolayer changes"], "substrate": "The cell has W₁₆Se₃₂ and one adatom, in 13.20 × 13.20 Å at 60°, and is 18.8 Å high. The sheet is free-standing, with no atom held, and its unstrained r²SCAN+rVV10 lattice constant is 3.299 Å. The clean slab was relaxed in each semilocal method, also from one random shake, which found nothing lower by over 0.02 eV.", "method": {"r²SCAN+rVV10": "Plane-wave PAW in the DFT code, with a cutoff of 450 eV (the middle of a smooth one), 2 × 2 k-points centred on Γ, Gaussian smearing of 0.01 eV extrapolated to zero, and a dipole correction. Spin is collinear, with a free moment. Each site and saddle is converged to 0.03 eV/Å on DFT's own forces, and each saddle's DFT curvature along its path is negative or nearly zero, unless a doubt says otherwise. Forces had an SCF tolerance of 1e-6 eV an atom, which is looser than the default. Each energy had the default, and the program's search for lower electronic states.", "rev-vdW-DF2": "Converged in the same way at its own lattice constant (+0.2%), with a cutoff of 420 eV. Its points began at r²SCAN+rVV10's, and it had no search of its own for other sites or paths.", "PBEsol": "Converged in the same way at its own lattice constant (-0.9%), with a cutoff of 420 eV. r²SCAN+rVV10's points didn't give its barriers, so it had a search of its own, from those paths.", "HSE06+D3(BJ)": "Single points on r²SCAN+rVV10's structures, at 420 eV, with the search for lower electronic states. D3 has its published weights, under which its coefficients can jump along a path, so the barriers are HSE06's without it. Only each route's highest saddle was repeated.", "search": "The learned potential PET-MAD-S v1.6.0, corrected to this case's 25 r²SCAN+rVV10 points, proposed the structures. From 6 unlike places it found 1 site and traced 2 paths between sites. Exchange with the surface's atoms isn't covered. Every energy here is DFT's, but which sites a saddle joins, and the stability of each point in other directions, rest on that corrected potential.", "left_out": "The energies have no zero-point or thermal part, and no spin–orbit coupling. The cell is neutral, and the surface has no defects but those named."}, "known_errors": ["Against 87 measured barriers on flat faces, mostly of metals, r²SCAN+rVV10's median error is 26% (0.08 eV), more often too high than too low, which misses our mark of 20%. Between cases that share an adatom or a substrate and differ by over 0.1 eV, it has the right order in 169 of 186 pairs, with a mean error of 47% of the mean difference. The measurements have errors too, and those of different laboratories sometimes differ severalfold. Only 9 of them aren't on metals (Ge(001), Si(001), TiO2(110), graphene), and there the median error is 31% (0.09 eV), or 26% in PBEsol.", "Against 26 measured adsorption energies of metal atoms, nearly all on metals, r²SCAN+rVV10's median error is 26% (0.53 eV; always guessing the measured median gives 15%), and it binds too strongly in 21. That misses our mark of 10%.", "A harder search from other starts, begun on another potential, was made for 10 random cases of this sort. It changed 1 of 8 barriers by over 0.03 eV (+0.03 eV), and 1 more had a value in only one of the searches. Rearranged structures are only met by chance, and it met one over 0.1 eV below the usual search's lowest in none of those cases. In one its lowest site was 0.4 eV (15%) higher.", "In 5 random cases on sheets, a wider cell changed barriers by a mean of 0.01 eV (2% of their mean size) and at most 0.02 eV, and adsorption energies by a mean of 0.03 eV (1% of their mean size) and at most 0.08 eV. In 1 case the larger cell gave no barrier."], "meanings": "An adsorption energy is from the clean slab and the free atom, and is negative where the atom binds. A barrier for hopping is the highest saddle on the lowest route that was found from the adatom's lowest site to a copy of it, less that site's energy. A structure counts as rearranged, and not as a site, if an atom of the slab has left its place, or if the adatom lies over 2 Å below where it would touch the slab from above (by covalent radii).", "doubts": ["Some of these results are doubtful; see the notes after them."], "energies_eV": {"barrier for hopping, in the easiest direction": {"r²SCAN+rVV10": 0.169, "rev-vdW-DF2": 0.172, "PBEsol": 0.235, "HSE06": 0.133}, "adsorption energy": {"r²SCAN+rVV10": -1.003, "rev-vdW-DF2": -1.072, "PBEsol": -1.244, "HSE06+D3(BJ)": -1.151}}, "agreement_between_methods": ["The barrier for hopping spans 0.102 eV among these 4 methods, or 58% of their mean size.", "The adsorption energy spans 0.241 eV among these 4 methods, or 22% of their mean size.", "They agree on the sign of each energy that more than one of them gives."], "rates_per_second": {"about": "At 25, 100, 250 and 400 °C, for crossing one copy of that saddle from the site that its barrier counts from, by transition-state theory with no tunnelling or recrossing. Every method takes r²SCAN+rVV10's prefactors, which treat the adatom alone, on a held slab, as a quantum harmonic oscillator. The prefactors haven't been checked against measurements, and an error of 0.1 eV in a barrier changes a rate 49-fold at 25 °C and 5.6-fold at 400 °C.", "hopping, in the easiest direction": {"prefactor": "4.0e12, 3.9e12, 3.9e12, 3.9e12 (from vibrations of 2.0, 3.2 and 5.4 THz at the site, and 1.9 and 4.7 THz across the saddle)", "note": "The barrier is under 3 kT from 250 °C in HSE06, and from 400 °C in r²SCAN+rVV10 and rev-vdW-DF2. The motion is then no longer by separate hops, and the rate is only a scale.", "r²SCAN+rVV10": "5.5e9, 2.0e10, 9.2e10, 2.1e11", "rev-vdW-DF2": "4.9e9, 1.9e10, 8.6e10, 2.0e11", "PBEsol": "4.2e8, 2.6e9, 2.1e10, 6.8e10", "HSE06": "2.2e10, 6.3e10, 2.0e11, 3.9e11", "fastest_over_slowest": "53, 24, 9.6, 5.8"}}, "routes_in_r²SCAN+rVV10": {"barrier for hopping, in the easiest direction": "Routes of this height span the whole plane. On the corrected potential one of them has 2 moves, of 0.5 and 2.8 Å, and advances by (3.3, 0.0) Å."}, "sites_and_saddles_in_r²SCAN+rVV10": {"lowest site": {"place": "0.3 Å from the site above W", "nearest_neighbours_A": "1 Se at 2.64, 1 Se at 2.67, 1 Se at 2.96, 1 W at 3.61", "height_over_the_clean_slab's_outermost_atom_A": 1.96, "most_displaced_atom_of_the_slab": "W, by 0.06 Å", "adatom's_Bader_charge_e": 0.75, "adatom's_Hirshfeld_moment_muB": 0.17, "cell's_moment_muB": 1.0, "highest_filled_and_lowest_empty_level_at_the_sampled_k_points_from_the_vacuum_eV": {"r²SCAN+rVV10": [-3.63, -3.44], "HSE06+D3(BJ)": [-3.57, -3.19]}, "atoms_around_the_adatom_A": "Al 0.00 0.00 0.00; Se -1.66 0.65 -1.94; Se 1.71 0.65 -1.94; Se 0.03 -2.25 -1.93; W 0.03 -0.34 -3.59; Se 0.03 3.49 -1.91"}, "saddle of the hop": {"energy_over_the_lowest_site_eV": 0.169, "place": "0.2 Å from a hexagon's centre", "nearest_neighbours_A": "1 Se at 2.74, 1 Se at 2.95, 1 Se at 2.96", "height_over_the_clean_slab's_outermost_atom_A": 2.19, "most_displaced_atom_of_the_slab": "Se, by 0.04 Å", "adatom's_Bader_charge_e": 0.62, "adatom's_Hirshfeld_moment_muB": 0.29, "cell's_moment_muB": 1.0, "highest_filled_and_lowest_empty_level_at_the_sampled_k_points_from_the_vacuum_eV": {"r²SCAN+rVV10": [-3.66, -3.46], "HSE06+D3(BJ)": [-3.63, -3.23]}, "adatom's_rough_share_of_the_motion_along_the_path": 0.87, "atoms_around_the_adatom_A": "Al 0.00 0.00 0.00; Se 1.43 -0.84 -2.19; Se -0.22 2.00 -2.16; Se -1.85 -0.83 -2.15; W 1.43 1.08 -3.85; W -0.23 -1.80 -3.85; Se 3.10 2.02 -2.19"}}, "in_the_other_searches": {"PBEsol": {"lowest site": {"place": "0.3 Å from the site above W", "nearest_neighbours_A": "2 Se at 2.64, 1 Se at 2.88, 1 W at 3.56", "size_of_the_adatom's_moment_muB": 0.15}, "saddle of the easiest hop": {"place": "0.3 Å from a hexagon's centre", "nearest_neighbours_A": "1 Se at 2.70, 2 Se at 2.91", "size_of_the_adatom's_moment_muB": 0.25}}}, "clean_surface": {"band_edges_on_a_Γ_centred_3x3_mesh_from_the_vacuum_eV": {"r²SCAN+rVV10": [-5.35, -3.64], "HSE06+D3(BJ)": [-5.48, -3.44]}, "the_same_at_the_k_points_of_the_adatom's_runs,_which_can_miss_the_edges": {"r²SCAN+rVV10": [-5.51, -3.41], "HSE06+D3(BJ)": [-5.66, -3.18]}}, "free_atom": {"moment_muB": {"r²SCAN+rVV10": 1.0, "rev-vdW-DF2": 1.0, "PBEsol": 1.0, "HSE06+D3(BJ)": 1.0}}, "notes_on_the_results": {"doubts": ["For the lowest site, the program warned in r²SCAN+rVV10 that it couldn't confirm the electronic state as the lowest.", "For the lowest site, the program warned in rev-vdW-DF2 that it couldn't confirm the electronic state as the lowest.", "For the lowest site, the program warned in PBEsol that it couldn't confirm the electronic state as the lowest.", "For the lowest site, the program warned in HSE06+D3(BJ) that D3's coefficients switch near this geometry, which affects the adsorption energy.", "For the lowest site, the program warned in HSE06+D3(BJ) that it couldn't confirm the electronic state as the lowest."]}, "run_times": ["r²SCAN+rVV10 scan of a sheet's lattice constant in the DFT code (3 atoms): 15 s on 8 vCPUs (AMD EPYC).", "r²SCAN+rVV10 relaxation of a clean slab (48 atoms): 190 s on 16 vCPUs (AMD EPYC).", "search for sites and paths on the learned potential PET-MAD-S v1.6.0 (49 atoms): 50 s on 8 vCPUs (Intel Xeon).", "r²SCAN+rVV10 single points that steer the search in the DFT code, 5 runs (49 atoms): 100 to 485 s each on 16 vCPUs (AMD EPYC, Intel Xeon, Intel Xeon 6975P-C).", "search for sites and paths on the learned potential PET-MAD-S v1.6.0, corrected to the DFT points so far, 6 runs (49 atoms): 66 to 201 s each on 8 vCPUs (AMD EPYC, Intel Xeon).", "r²SCAN+rVV10 points that settle a minimum, and its search for lower states, in the DFT code (49 atoms): 950 s on 16 vCPUs (Intel Xeon).", "r²SCAN+rVV10 points that settle a saddle, and its search for lower states, in the DFT code (49 atoms): 2,478 s on 16 vCPUs (Intel Xeon).", "r²SCAN+rVV10 single point of a clean slab, with the search for lower states, in the DFT code (48 atoms): 168 s on 16 vCPUs (AMD EPYC).", "r²SCAN+rVV10 states of a free atom in the DFT code (1 atoms): 222 s on 8 vCPUs (AMD EPYC).", "r²SCAN+rVV10 single point of a clean slab, for its band edges, in the DFT code (48 atoms): 8 s on one H200.", "r²SCAN+rVV10 single points for the adatom's vibrations in the DFT code, 2 runs (49 atoms): 274 to 876 s each on 16 vCPUs (Intel Xeon).", "rev-vdW-DF2 scan of a sheet's lattice constant in the DFT code (3 atoms): 22 s on 8 vCPUs (AMD EPYC).", "rev-vdW-DF2 relaxation of a clean slab, 2 runs (48 atoms): 28 to 226 s each on 16 vCPUs (Intel Xeon).", "rev-vdW-DF2 single point of a clean slab, with the search for lower states, in the DFT code (48 atoms): 161 s on 16 vCPUs (Intel Xeon).", "rev-vdW-DF2 states of a free atom in the DFT code (1 atoms): 147 s on 8 vCPUs (AMD EPYC).", "rev-vdW-DF2 points that settle a minimum, and its search for lower states, in the DFT code (49 atoms): 531 s on 16 vCPUs (AMD EPYC).", "rev-vdW-DF2 points that settle a saddle, and its search for lower states, in the DFT code (49 atoms): 5,257 s on 16 vCPUs (Intel Xeon).", "PBEsol scan of a sheet's lattice constant in the DFT code (3 atoms): 18 s on 8 vCPUs (AMD EPYC).", "PBEsol relaxation of a clean slab, 2 runs (48 atoms): 20 to 72 s each on 16 vCPUs (AMD EPYC, Intel Xeon).", "PBEsol single point of a clean slab, with the search for lower states, in the DFT code (48 atoms): 121 s on 16 vCPUs (Intel Xeon).", "PBEsol states of a free atom in the DFT code (1 atoms): 65 s on 8 vCPUs (AMD EPYC).", "PBEsol points that settle a minimum, and its search for lower states, in the DFT code (49 atoms): 1,169 s on 16 vCPUs (Intel Xeon).", "PBEsol points that settle a saddle, and its search for lower states, in the DFT code, 2 runs (49 atoms): 2,085 to 4,398 s each on 16 vCPUs (AMD EPYC, Intel Xeon).", "PBEsol single points that steer the search in the DFT code (49 atoms): 92 s on 16 vCPUs (AMD EPYC 9755).", "HSE06+D3(BJ) single point of a clean slab, with the search for lower states, in the DFT code (48 atoms): 1,375 s on 32 vCPUs (AMD EPYC 9755).", "HSE06+D3(BJ) states of a free atom in the DFT code (1 atoms): 56 s on 8 vCPUs (AMD EPYC).", "HSE06+D3(BJ) single point of a clean slab, for its band edges, in the DFT code (48 atoms): 103 s on 32 vCPUs (AMD EPYC 9755).", "HSE06+D3(BJ) single points, with the search for lower states, in the DFT code (49 atoms): 132 s on one H100."]}